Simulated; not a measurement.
{"formula": "FeRuIr2", "space_group": "I4/mmm", "property": "electric field gradients and quadrupole couplings", "method": {"name": "r²SCAN", "program": "dft", "known_error": "These runs use the DFT code's usual PAW data, as the ground state did."}, "notes": ["The gradients are for atoms at rest. Vzz is the tensor's principal value of largest size. A coupling is the size of eQVzz/h, for the isotope's tabulated quadrupole moment Q (Stone, IAEA, INDC(NDS)-0833, 2021).", "Spin–orbit coupling is left out, which can move the gradients at and beside Ir. In our tests it moved some heavy elements' by next to nothing, and Bi's in Bi₂Se₃ by over half.", "The remaining notes are on the crystal's structure and ground state.", "r²SCAN puts the magnetic metals Cr, Fe and Co too low in energy beside many of their compounds, so one that has been made can seem unstable, most of all where that element is among its competing phases.", "r²SCAN can give a metal moments that are too large, or that the real one lacks, and can choose the wrong order."], "caution": "Some of these results are doubtful; see the notes after them.", "structure": {"cell": {"a": 3.776, "c": 7.615}, "sites": [["Fe", "2a", 0, 0, 0], ["Ru", "2b", 0, 0, 0.5], ["Ir", "4d", 0, 0.5, 0.25]], "relaxed_in": "r²SCAN", "starting_structure": "a calculated one from the Alexandria database"}, "values": {"sites": {"Fe": {"Vzz_1e21_V_per_m2": -0.57, "asymmetry": 0.14}, "Ru": {"Vzz_1e21_V_per_m2": -0.63, "asymmetry": 0.46, "isotope": "101Ru", "quadrupole_coupling_size_MHz": 7.05, "highest_NQR_line_MHz": 2.04}, "Ir": {"Vzz_1e21_V_per_m2": 4.42, "asymmetry": 0.14, "Vzz_axis": "at 87° to its shortest bond (to Ir)", "isotope": "191Ir", "quadrupole_coupling_size_MHz": 87.2, "highest_NQR_line_MHz": 43.7}}}, "ground_state": {"method": "r²SCAN", "program": "dft", "energy_above_hull_meV_per_atom": 71, "magnetic_order": "antiferromagnetic"}, "notes_on_the_results": {"notes": ["Among the atoms of Ir, Vzz lies along 2 different directions.", "By Löwdin's projections in the DFT code, Ir's d orbitals hold 7.93 electrons, and dxy + dx²−y² − (dxz + dyz)/2 − dz² is −0.05, with z along the axis of Vzz. These counts move charge from anions to cations, so they compare only between sites with like neighbours, and to about 0.03 electron. A positive imbalance makes Vzz more positive, but uneven p orbitals, which aren't counted, often outweigh it.", "The gradient at Ir is less sure than the known error says.", "At Fe and Ru, a coarser mesh of k-points may change the gradient by up to a quarter, or by 0.04 × 10²¹ V/m² where it is small.", "The gradients are those of the magnetic state, whose order, uneven filling of the orbitals or slight distortion can give a site a gradient or an asymmetry that the structure's symmetry forbids. Where it makes a site's atoms differ, the largest is given. Vzz runs from +3.01 to +4.42 at Ir and from −0.63 to +0.23 at Ru. An NQR line leaves out the hyperfine field of that order, which would split it.", "The remaining notes are on the crystal's structure and ground state.", "A non-collinear magnetic order, of which none was calculated, is likely to be lower."]}, "run_times": {"this_property": ["r²SCAN single point with electric field gradients (16 atoms, 960 k-points, spin-polarised): 8.2 min on 16 vCPUs (Intel Xeon).", "r²SCAN single point with electric field gradients on a coarser k-mesh as a check (16 atoms, 432 k-points, spin-polarised): 2.6 min on 16 vCPUs (Intel Xeon).", "r²SCAN single point (16 atoms, 1,200 k-points, spin-polarised): 4.2 min on 16 vCPUs (Intel Xeon).", "Together these used 4.0 vCPU-hours."]}}